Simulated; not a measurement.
{"formula": "Rb3LiCr2O8", "space_group": "P-3m1", "property": "effective masses", "method": {"name": "r²SCAN without spin–orbit coupling or phonons, as the bare bands' conductivity masses, averaged over each edge's carriers at 300 K", "program": "The DFT code and BoltzTraP2 26.3.1"}, "notes": ["A carrier's mass is the harmonic mean over directions.", "The distance to the next band is the least at one k-point, among the states within 0.1 eV of the edge.", "The remaining notes are on the crystal's structure and ground state.", "In a chromate or an alkali metal's vanadate, the gap in r²SCAN can be too wide, as four were by 15 to 23% in our tests."], "caution": "Some of these results are doubtful; see the notes after them.", "values": {"electron_mass_mₑ": 9.5, "electron_masses_by_direction_mₑ": {"in the ab plane": 12, "along c": 6.8}, "electron_density_of_states_mass_mₑ": 15, "effective_density_of_conduction_states_at_300_K_per_cm3": 1.4e+21, "conduction_bottom_at": "M", "distance_to_the_next_conduction_band_eV": 0.0, "hole_mass_mₑ": 6.2, "hole_masses_by_direction_mₑ": {"in the ab plane": 7.3, "along c": 4.8}, "hole_density_of_states_mass_mₑ": 17, "effective_density_of_valence_states_at_300_K_per_cm3": 1.8e+21, "valence_top_at": "M", "distance_to_the_next_valence_band_eV": 0.0}, "structure": {"cell": {"a": 5.836, "c": 7.677}, "sites": [["Rb", "1a", 0, 0, 0], ["Rb", "2d", "1/3", "2/3", 0.3271], ["Li", "1b", 0, 0, 0.5], ["Cr", "2d", "1/3", "2/3", 0.7541], ["O", "2d", "1/3", "2/3", 0.9654], ["O", "6i", 0.18, 0.82, 0.6799]], "relaxed_in": "r²SCAN", "starting_structure": "a calculated one from the Alexandria database"}, "ground_state": {"method": "r²SCAN", "program": "dft", "energy_above_hull_meV_per_atom": 24, "magnetic_order": "none"}, "notes_on_the_results": {"on_the_method": {"known_error": "We have no test on bands as narrow as its electrons' and holes', whose masses depend strongly on the functional, and whose real carriers often hop as small polarons."}}, "run_times": {"this_property": ["r²SCAN single point with band energies, 2 runs (14 atoms, 48 k-points): 12 s (bands at 1 k-point) and 21 s (bands at 38 k-points) on 4 vCPUs (Intel Xeon).", "r²SCAN single point with band energies, 4 runs (14 atoms, 48 k-points): from 7 s (bands at 152 k-points) to 18 s (bands at 320 k-points) on 16 vCPUs, summing to 51 s.", "BoltzTraP2, band interpolation and Boltzmann transport (14 atoms, 10 bands, 383 irreducible k-points): 6 s on 4 vCPUs (AMD EPYC).", "Together these used 16 vCPU-minutes."]}}